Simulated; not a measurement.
{"formula": "NiPt3Cu2", "space_group": "P4/mmm", "property": "magnetic moments under pressure", "method": {"name": "r²SCAN, from cells of slightly less and more volume with the shape and atoms relaxed, at 0 K", "program": "dft", "known_error": "In our tests of r²SCAN on three strongly magnetic metals, the net moment's fall with pressure was within 12% of the measured one in two of them, but three times too small in YFe₂, and in 29 crystals whose d ln m/d ln V was 1 or more, another meta-GGA found no magnetic order in half, and typically differed by a factor of two in the rest."}, "notes": ["The values leave out spin–orbit coupling.", "The remaining notes are on the crystal's structure and ground state.", "r²SCAN can give a metal moments that are too large, or that the real one lacks, and can choose the wrong order."], "caution": "The crystal's structure or ground state is in some doubt; see the notes after the results.", "values": {"log_moment_slope_with_log_volume": 0.42, "hydrostatic_bulk_modulus_GPa": 219}, "structure": {"cell": {"a": 2.742, "c": 10.671}, "sites": [["Ni", "1a", 0, 0, 0], ["Pt", "1d", 0.5, 0.5, 0.5], ["Pt", "2h", 0.5, 0.5, 0.1624], ["Cu", "2g", 0, 0, 0.3324]], "relaxed_in": "r²SCAN", "starting_structure": "a calculated one from the Alexandria database"}, "ground_state": {"method": "r²SCAN", "program": "dft", "energy_above_hull_meV_per_atom": 12, "magnetic_order": "antiferromagnetic", "kind_of_order_is_decided_in_this_method": false}, "notes_on_the_results": {"notes": ["With 2% less and more volume (steps of 0.02 in ln V), and the shape and atoms relaxed, in the same magnetic order, the pressure changes by +4.61 and −4.15 GPa, which is a bulk modulus of 219 GPa. Each 1% of volume changes a by 0.26% and c by 0.48%.", "The integral of the spin density's size, which is 0.32 μB per atom, changes by −0.87% when squeezed and by +0.81% when stretched, so d ln m/d ln V is 0.42.", "The remaining notes are on the crystal's structure and ground state.", "The magnetic order is undecided, since the lowest states are too close to rank with confidence."]}, "run_times": {"this_property": ["r²SCAN relaxation in a fixed cell, 7 runs (24 atoms, 324 k-points, spin-polarised): from 73 s to 2.1 min (both of those: 3 steps) on 16 vCPUs (AMD EPYC), summing to 11 min."]}}